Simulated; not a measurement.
{"formula": "InSbS3", "space_group": "Pnma", "property": "barrier to an ion's migration", "of": {"ion": "S", "charge": -2, "mechanism": "vacancy", "path": "the easiest"}, "method": {"name": "r²SCAN+rVV10 in a supercell, on paths from nudged elastic bands in the learned potential PET-MAD", "program": "The DFT code, with UPET 0.3.1 and ASE 3.30 for the paths", "known_error": "For doubly charged ions in crystals without moments we have compared only four barriers with measurements, which plain r²SCAN missed by 0.1 to 0.3 eV, three of them too low."}, "notes": ["The barrier is the least energy, above the lowest form of one isolated vacancy, at which the hops that were found join into an endless path. The energy to make the vacancy, its binding to other defects, and zero-point motion are left out.", "The supercell has 80 atoms and repeats every 12.1 Å, with the crystal's lattice held. The vacancy is made by removing S²⁻, against a uniform background charge, so no polaron goes with it.", "The potential's own values come from structures that the learned potential PET-MAD relaxed and DFT didn't. The potential was trained on r²SCAN, and has no notion of charge.", "The limiting hop is that of DFT's path, and needn't be the one that sets the potential's own barrier.", "An element's sites are numbered in the order in which the structure lists them.", "Fixed settings of the search for hops, unless a run says otherwise: BFGS relaxes the defect's forms to 0.015 eV/Å or for 150 steps, whichever comes first. A band starts with 5 to 9 images between its ends, and has springs of 1 eV/Å² and the improved tangent. FIRE moves it to 0.3 eV/Å or for 25 steps, and then, with its top image climbing and looser limits for the others, to 0.04 eV/Å or for 80 steps. A band that passes a resting place is split there. A top image that hasn't settled is then moved on its own, by BFGS. A hop is given up if its ends relax to other places, if over 0.12 eV/Å is left on its top image, or if an atom jumps over 2.2 Å between images. In a larger cell BFGS relaxes each form and saddle to 0.01 eV/Å or for 110 steps, with a saddle kept from moving along its band. Any band still running 120 minutes into the search is stopped, and so is any relaxation at 180 minutes.", "Fixed settings of DFT's correction of a hop: it takes up to 10 quasi-Newton steps, which start from the potential's force constants and move no atom over 0.2 Å. They end once the next is predicted to change the energy by under 0.02 eV, or 0.06 after the last that is allowed, and that change is added. A saddle whose first forces reach 0.15 eV/Å (rms) is also tested by a step off it, if any step is left.", "The values leave out spin–orbit coupling.", "The remaining notes are on the crystal's structure and ground state.", "The gap in r²SCAN+rVV10 is typically 20 to 30% too narrow, by our tests."], "caution": "Some of these results are doubtful; see the notes after them.", "values": {"barrier_eV": 0.88, "path_crosses_the_crystal": "along b", "hops_calculated_in_DFT": [{"between": "S1 and S3", "length_Å": 3.68, "saddle_above_the_lowest_form_eV": 0.88}, {"between": "S2 and S3", "length_Å": 3.55, "saddle_above_the_lowest_form_eV": 0.92}, {"between": "S2 and S2", "length_Å": 3.55, "saddle_above_the_lowest_form_eV": 1.08}, {"between": "S1 and S3", "length_Å": 3.49, "saddle_above_the_lowest_form_eV": 1.08}, {"between": "S1 and S1", "length_Å": 3.64, "direction": "along ⟨021⟩", "saddle_above_the_lowest_form_eV": 1.13}], "energy_above_the_lowest_form_eV": {"S1": 0.0, "S2": 0.04, "S3": 0.23}, "neighbours_of_the_moving_ion": {"at_the_limiting_saddle": "2 In at 2.44 to 2.61 Å and 2 Sb at 3.03 to 3.18 Å", "nearest_other_atom_there": "S at 3.11 Å", "nearest_In_there_had_they_not_moved": "2.29 to 2.86 Å", "nearest_In_when_it_is_on_its_lattice_site": "1 at 2.63 Å"}, "by_the_learned_potential_alone": {"barrier_without_size_correction_eV": 0.85, "energies_along_the_limiting_hop_without_size_correction_eV": [0.02, 0.26, 0.54, 0.72, 0.85, 0.86, 1.1, 0.68, 0.38], "limiting_hop_bows_by_Å": 0.4}}, "structure": {"cell": {"a": 9.325, "b": 3.824, "c": 13.277}, "sites": [["In", "4c", 0.1526, 0.25, 0.0438], ["Sb", "4c", 0.0268, 0.25, 0.6505], ["S", "4c", 0.001, 0.25, 0.8833], ["S", "4c", 0.1587, 0.25, 0.484], ["S", "4c", 0.3094, 0.25, 0.2082]], "relaxed_in": "r²SCAN+rVV10", "starting_structure": "a calculated one from the Materials Project"}, "ground_state": {"method": "r²SCAN+rVV10", "program": "dft", "energy_above_hull_meV_per_atom": 0, "magnetic_order": "none"}, "notes_on_the_results": {"notes": ["As the potential relaxes it in this supercell, without DFT, the vacancy is lowest at S2. It is 0.02 eV higher at S1 and 0.10 eV higher at S3.", "The barrier isn't corrected for the strain between the defect and its periodic copies, which is often worth 0.1 eV. The potential's correction, from a cell of 320 atoms (20.2 Å), wasn't applied, since the potential is too far from r²SCAN+rVV10 here. By a sum over point charges, the charge's interaction with its copies makes the barrier too high by about 0.5 eV divided by the static permittivity, which wasn't calculated.", "On the potential's vacancy and saddle, r²SCAN+rVV10 found forces of 0.18 eV/Å (rms). Relaxing them in r²SCAN+rVV10 moved atoms by up to 0.73 Å. That took 1 step for the vacancy and 10 steps for the saddle.", "Joining hops into one network in all three directions takes 1.08 eV, by a calculation that rests partly on structures which only the potential relaxed.", "The saddle that limits the potential's easiest path in the larger cell lies there at 0.76 eV, against 1.10 eV in the supercell, so the cell's size may matter more than usual. To the potential this lattice is squeezed, with a mean pressure of 1.0 GPa, which can shift its own values.", "In the supercell the potential has 1.10 eV for the saddle that limits its own easiest path, and on the same structures, with no atom moved, a second potential, PET-OMat, has 0.77 eV.", "The search follows a limited number of forms and hops, and can miss a lower path. Of 15 candidate hops, 9 were followed to a saddle.", "The remaining notes are on the crystal's structure and ground state.", "Learned potentials relaxed some other structures of this formula and put them higher, and DFT didn't calculate them, so one may still be lower."]}, "run_times": {"this_property": ["The learned potential PET-MAD, relaxations and nudged elastic bands for a vacancy's hops (79 atoms, at least 9 paths, minima and saddles relaxed again with 319 atoms): 7.2 min on 16 vCPUs (AMD EPYC).", "The learned potential PET-MAD, finite-difference Hessian to precondition DFT's steps, 8 runs (79 atoms): 48 to 72 s each on 4 vCPUs, summing to 7.2 min.", "r²SCAN+rVV10 single point, 25 runs (79 atoms, 1 k-point, charged cell): 10 to 16 s each on 16 vCPUs (AMD EPYC), summing to 5.4 min.", "Together these used 3.9 vCPU-hours."]}}